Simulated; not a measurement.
{"formula": "Ag2PbHgBr6", "space_group": "R3", "property": "spin–orbit splittings at the band edges", "method": {"name": "r²SCAN with spin–orbit coupling", "program": "dft", "known_error": "In our tests on 11 semiconductors with no atom heavier than tellurium, r²SCAN's split-off energies were typically 5% under the measured ones (in Carrier and Wei, arXiv:cond-mat/0403409), while its gaps are usually too narrow, and its spin splittings have had only one test against measurement (Sakano et al., arXiv:1205.3005)."}, "notes": ["The bands, and so the gap, were made self-consistent with spin–orbit coupling, with no atom moved.", "Coordinates of k are in the reciprocal axes of the conventional cell.", "The remaining notes are on the crystal's structure and ground state.", "r²SCAN+rVV10 puts Cu's and Ag's filled d levels too high, so such a compound's gap is typically 1 to 2 eV too narrow, and can close."], "values": {"r²SCAN_gap_without_the_coupling_eV": 1.58, "r²SCAN_gap_with_the_coupling_eV": 1.52, "valence_top_at": "near k = (0, 0.44, 0.85)", "conduction_bottom_at": "near k = (0.49, −0.03, 0.49)", "valence_spin_splitting_meV": 10, "valence_spin_splitting_coefficient_α_eV_Å": 0.07, "conduction_spin_splitting_meV": 10, "conduction_spin_splitting_coefficient_α_eV_Å": 0.18}, "structure": {"cell": {"a": 7.178, "c": 19.753}, "sites": [["Ag", "3a", 0, 0, 0], ["Ag", "3a", 0, 0, 0.495], ["Pb", "3a", 0, 0, 0.1886], ["Hg", "3a", 0, 0, 0.6882], ["Br", "9b", 0.0045, 0.3299, 0.0874], ["Br", "9b", 0.0218, 0.7051, 0.5926]], "relaxed_in": "r²SCAN+rVV10", "starting_structure": "a calculated one from the Alexandria database"}, "ground_state": {"method": "r²SCAN+rVV10", "program": "dft", "energy_above_hull_meV_per_atom": 41, "magnetic_order": "none"}, "notes_on_the_results": {"notes": ["Without the coupling, neither edge is a threefold level that lies clear of the other bands, so no split-off energy is given.", "Spins at the valence edge: the band's two branches lie 9.6 meV apart. The edge lies 0.074 Å⁻¹ from the zone-boundary point k = (0, 0.5, 1), where time reversal makes them meet, and 2.3 meV higher than the band there. Near that point they part by 2αk, with a linear coefficient α of 0.07 eV Å roughly across [1 2 0] and under 0.05 along it. The spins mix Rashba's pattern with a radial one. Their component along any one axis makes up at most 46% of their squared length, with each direction of k weighted by its splitting squared. The points that are equivalent to it, or nearly, have other axes, and over them all the share is 39%. Rashba's pattern makes up 30% of the spins' squared length, with the same weights.", "Spins at the conduction edge: the band's two branches lie 9.9 meV apart. The edge lies 0.037 Å⁻¹ from the zone-boundary point k = (0.5, 0, 0.5), where time reversal makes them meet, and 2.5 meV lower than the band there. Near that point they part by 2αk, with a linear coefficient α of 0.18 eV Å roughly along [2 1 0], 0.06 along [2 −3 −3], and next to nothing at right angles to both. The spins mix Rashba's pattern with a radial one. Their component along any one axis makes up at most 90% of their squared length, with each direction of k weighted by its splitting squared. The points that are equivalent to it, or nearly, have other axes, and over them all the share is 44%. Rashba's pattern makes up 26% of the spins' squared length, with the same weights."]}, "run_times": {"this_property": ["r²SCAN single point, 2 runs (10 atoms): 14 s (50 k-points) and 21 s (162 k-points) on 4 vCPUs (Intel Xeon).", "r²SCAN single point with band energies, 3 runs (10 atoms, 50 k-points): from 21 s (bands at 15 k-points) to 32 s (bands at 41 k-points) on 4 vCPUs (Intel Xeon), summing to 83 s.", "r²SCAN+SOC single point with band energies (10 atoms, 50 k-points, with a search for the band edges over many further k-points): 47 s on 16 vCPUs (Intel Xeon).", "Together these used 20 vCPU-minutes."]}}